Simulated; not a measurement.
{"formula": "Ca2Ag2In3", "space_group": "C2/m", "property": "optical response and colour of a metal", "method": {"name": "r²SCAN", "program": "dft", "known_error": "In our tests on 21 metals, its reflectance near 633 nm missed the measured one by 4 percentage points in the median, but by 19 to 28 in copper, TiN and AuAl₂, and in an earlier test by 38 in VN."}, "notes": ["The spectrum is that of independent particles, without local fields or spin–orbit coupling. The free electrons' damping isn't calculated, but taken as 0.1 eV. The transitions between bands are smeared by 0.1 eV, and their lifetimes, which would smooth peaks and dips, are left out.", "A reflectance is a flat surface's at normal incidence, and the colour is that of its mirror reflection in daylight. They and ε are means over polarisations. The film is free-standing and has that mean ε, and the sunlight is AM1.5G. The sphere is far smaller than the wavelength, and a value for a range is a mean over photon energy.", "r²SCAN puts the filled d bands of Ag too high, so any transitions from them begin too low, in a true metal by some tenths of an eV.", "The lowest plasmon is taken as the first energy at which ε₁ rises through zero with an ε₂ under 2, or under 5 if that zero is sharp. The strongest peak of energy loss can lie far higher. Over 8 eV ε₁ often grazes zero, so the plasmon can be many eV wide, and another zero could have counted. Its energy hasn't been tested against measurement."], "structure": {"cell": {"a": 10.968, "b": 4.601, "c": 7.591, "beta": 115.78}, "sites": [["Ca", "4i", 0.3536, 0, 0.2201], ["Ag", "4i", 0.3626, 0, 0.7911], ["In", "2a", 0, 0, 0], ["In", "4i", 0.1204, 0, 0.4443]], "relaxed_in": "r²SCAN", "starting_structure": "a calculated one from the Alexandria database"}, "values": {"unscreened_plasma_energy_of_free_electrons_eV": 4.69, "least_unscreened_plasma_energy_over_polarisations_eV": 4.33, "polarisation_of_plasmon_and_onset": "in the direction in which the crystal conducts best", "lowest_plasmon_eV": 10.81, "interband_onset_eV": null, "reflectance_percent": {"450 nm": 60, "550 nm": 65, "633 nm": 66, "650 nm": 66}, "permittivity_at_633_nm": {"ε1": -11, "ε2": 17}, "interband_ε2": {"0.5 eV": 82, "0.75 eV": 53, "1 eV": 35, "1.25 eV": 28, "1.5 eV": 25, "2 eV": 17, "3 eV": 8.5, "5 eV": 3.9}, "plasmonic_quality_−ε1/ε2_at_633_nm": 0.64, "colour_CIELAB": {"L*": 84, "a*": -1, "b*": 3, "C*": 3}, "sunlight_absorbed_by_an_opaque_piece_percent": 32, "daylight_through_a_10_nm_film_percent": 27, "width_of_hyperbolic_range_eV": 0.0, "absorption_of_a_small_sphere_in_water_um2_per_um3": {"400 to 700 nm": 19, "700 to 1350 nm": 4.8}, "mean_interband_ε2_from_800_to_2500_nm": 41}, "ground_state": {"method": "r²SCAN", "program": "dft", "energy_above_hull_meV_per_atom": 62, "magnetic_order": "none"}, "notes_on_the_results": {"notes": ["The free electrons' plasma energy is 4.69 eV (5.0 at 55° from a, 4.7 along b and 4.3 at 29° from c). The plasmon is given for light polarised in the direction in which the crystal conducts best. With the transitions between bands, the lowest plasmon lies at 10.81 eV, where that polarisation's ε₁ rises through zero and ε₂, with the free electrons' part, is 0.56.", "For light polarised in the direction in which the crystal conducts best, the ε₂ of the transitions between bands is already over 1 at 0.3 eV, the lowest energy that is looked at, so no onset is given. A clear window, in which it stays under 1 just above the plasmon, is looked for only where the plasmon lies under 5 eV.", "At 633 nm, by axis, ε is −19 + 18i at 55° from c, −8.7 + 16i along b and −5.4 + 17i at 29° from a. Depending on the polarisation, the reflectance runs from 58 to 75%, a contrast of 17 points.", "The absorption of a small sphere of it in water has no strong, clear peak between 0.5 and 5 eV, but rises to 124 μm² per μm³ by 5 eV. The sphere's plasmon needs ε₁ near −3.5 and a small ε₂."]}, "run_times": {"this_property": ["r²SCAN single point with independent-particle optics (7 atoms, 360 k-points, 180-point k-mesh for the optics, 109 bands, k·p interpolation between the k-points): 1.7 min on 4 vCPUs (AMD EPYC)."]}}